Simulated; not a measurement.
{"material": "Pnma SrHfO₃(010) on Pm-3m RuAl(100)", "what": "A dielectric film's permittivity, and the inverse capacitance of its ideal interface, calculated in r²SCAN+rVV10", "check_against_measurements": "The interface capacitance from this method failed its check against measurements, so it is only an ideal, abrupt interface's and shouldn't be taken for a real device's. On six measured capacitors it did worse than guessing, being about 60 m²/F too low for two of amorphous Al₂O₃, for which sapphire stood in, and from 7 too low to 9 too high for the others. The permittivities were far better than guessing, but also missed the bars that were set beforehand: the static one through a few crystals with soft modes, and the electronic one narrowly.", "cell": {"method": "Both lattices are from r²SCAN+rVV10 in VASP, and the electrode is strained to fit the film. This is the pair's smallest fit, whose faces needn't be those that would grow. The learned potential PET-MAD, with D3's dispersion, relaxed 32 placings and chose the endings and how the two lie. r²SCAN+rVV10 in our DFT code then relaxed the stack to 0.01 eV/Å, within any symmetry that it nearly had, and with the electrode's last 3 Å held where that potential left it. The DFT runs have no spin. It wasn't searched for unstable modes, and nothing tests whether the two would react.", "film": {"bulk_lattice_lengths_A": [5.779, 8.146, 5.761], "atoms": 70, "thickness_between_outer_atoms_A": 26.5, "plane_at_the_interface_before_relaxing": "2 Hf and 2 O"}, "electrode": {"bulk_lattice_lengths_A": [2.979, 2.979, 2.979], "atoms": 32, "thickness_between_outer_atoms_A": 10.6, "plane_at_the_interface_before_relaxing": "4 Ru", "strain_in_the_plane": "−3.0% and −3.3%"}, "shortest_distance_across": "2.11 Å, from the electrode's Ru to the film's O"}, "definitions": "The permittivity is along the film's normal. For a film of thickness t, 1/C per area is t/(ε ε₀) plus this one interface's inverse capacitance, and a capacitor's other interface adds its own. t counts from where the film would begin if all its atoms had the density of its middle, and each Å by which that plane is moved into the film adds 11.29/ε m²/F. A negative value only means that the film acts thinner than t. The added oxide thickness is the same quantity in Å of SiO₂. The electrode's imperfect screening is included. A small part of that, the Fermi level's rise within its bands, was worked out from its levels outside the program. Here t counts from 0.81 Å above the electrode's highest atom. Our DFT code's own output counts t from the input's dielectric_boundary, midway between the two sides, and lacks that small part, so it prints another value.", "with_relaxed_ions": {"method": "r²SCAN+rVV10, on 5×5 k-points with 0.15 eV of Gaussian smearing. A charged sheet over the film draws in 3×10¹² electrons per cm², and the values come from a straight line through the potential's change in the film. The ions relax in its field, at 0 K, with the film free along its normal and in shear but clamped in its plane. Constant forces cancel those that the first relaxation left.", "program": "Our DFT code (PAW, 500 eV)", "known_error": "The permittivity was a median of 4% from measurements at room temperature, on 39 crystals, but four of the five measured above 30 came out 18 to 110% too high. The inverse capacitance failed its check, and in trials on about 40 stacks a thicker film, a tighter relaxation or an electrode's finer k-mesh moved it by up to 0.8 m²/F, but for one that then fell into another structure.", "errors_from_the_lines_bend_and_any_leak_alone": {"permittivity": 0.3, "inverse_capacitance_m2_per_F": 0.05}, "static_permittivity": 28.5, "inverse_interface_capacitance_m2_per_F": 0.0, "added_oxide_thickness_A": 0.0}, "with_frozen_ions": {"method": "r²SCAN+rVV10, on 5×5 k-points with 0.15 eV of Gaussian smearing. A charged sheet over the film draws in 3×10¹² electrons per cm², and the values come from a straight line through the potential's change in the film. The ions are frozen.", "program": "Our DFT code (PAW, 500 eV)", "known_error": "The permittivity was 5% too high on average, against 36 measured crystals. This inverse capacitance wasn't compared with measurements. A k-mesh twice as fine moved it by up to 0.3 m²/F on ten electrodes. VASP repeated it within 0.5 on five of the six stacks that had a value in both codes.", "errors_from_the_lines_bend_and_any_leak_alone": {"permittivity": 0.006, "inverse_capacitance_m2_per_F": 0.06}, "electronic_permittivity": 4.09, "inverse_interface_capacitance_m2_per_F": -1.9, "added_oxide_thickness_A": -0.7}, "bulk_crystal": {"method": "The dielectric response of the film's bulk crystal in r²SCAN+rVV10, along the film's normal, at 0 K and in a fixed cell", "program": "our DFT code", "known_error": "Against measurements, the electronic value was 5% too high on average (41 crystals). The static one was a median of 5% off (43), but up to 60% too high where a mode is soft, and over three times too high in rutile.", "pressure_at_this_lattice_GPa": -0.3, "static_permittivity": 29.0, "electronic_permittivity": 4.09}, "structure": {"about": "As relaxed above. The first 70 atoms are the film's.", "cell_in_the_plane_A": [[5.761, 0.0], [0.0, 5.779]], "symbols": "Sr Sr O O O O Hf Hf O O Sr Sr O O O O Hf Hf O O Sr Sr O O O O Hf Hf O O Sr Sr O O O O Hf Hf O O Sr Sr O O O O Hf Hf O O Sr Sr O O O O Hf Hf O O Sr Sr O O O O Hf Hf O O Al Ru Al Ru Al Ru Al Ru Al Ru Al Ru Al Ru Al Ru Al Ru Al Ru Al Ru Al Ru Al Ru Al Ru Al Ru Al Ru", "positions_A": "2.99 0.21 44.91; 5.65 3.10 44.91; 3.23 2.74 45.07; 5.41 5.63 45.07; 1.17 1.72 43.29; 1.71 4.61 43.29; 0.01 0.02 43.07; 2.86 2.91 43.07; 4.58 4.08 42.79; 4.06 1.19 42.79; 2.90 5.62 40.97; 5.74 2.73 40.97; 2.50 2.97 40.99; 0.38 0.09 40.99; 4.12 1.25 39.24; 4.52 4.13 39.24; 2.88 2.89 38.96; 0.00 0.00 38.96; 1.64 4.53 38.67; 1.24 1.64 38.67; 2.85 0.15 36.92; 0.03 3.04 36.92; 3.28 2.80 36.92; 5.36 5.69 36.92; 1.25 1.63 35.18; 1.63 4.52 35.18; 0.00 0.00 34.88; 2.88 2.89 34.88; 4.51 4.14 34.58; 4.13 1.25 34.58; 2.91 5.62 32.85; 5.73 2.73 32.85; 2.47 2.97 32.85; 0.41 0.08 32.85; 4.13 1.25 31.11; 4.51 4.14 31.11; 2.88 2.88 30.81; 0.00 -0.01 30.81; 1.63 4.52 30.51; 1.25 1.63 30.51; 2.85 0.15 28.77; 0.03 3.04 28.77; 3.29 2.80 28.78; 5.36 5.69 28.78; 1.25 1.63 27.04; 1.63 4.52 27.04; -0.01 -0.01 26.75; 2.88 2.88 26.75; 4.52 4.13 26.45; 4.12 1.24 26.45; 2.91 5.62 24.69; 5.73 2.73 24.69; 2.50 2.97 24.71; 0.38 0.08 24.71; 4.09 1.21 22.89; 4.55 4.09 22.89; 2.86 2.87 22.67; 0.02 5.76 22.67; 1.71 4.60 22.44; 1.17 1.71 22.44; 2.91 0.04 20.57; 5.73 2.93 20.57; 3.12 2.85 20.63; 5.52 5.74 20.63; 1.48 1.41 18.78; 1.40 4.30 18.78; 5.75 0.00 18.59; 2.89 2.89 18.59; 4.26 4.40 18.63; 4.38 1.51 18.63; 2.88 0.01 6.00; 1.44 1.45 7.35; 2.88 0.01 8.91; 1.44 1.45 10.45; 2.88 0.01 11.98; 1.44 1.45 13.53; 2.87 0.01 15.05; 1.45 1.45 16.56; 5.76 0.01 6.00; 4.32 1.45 7.35; 5.76 0.01 8.91; 4.32 1.45 10.45; 5.76 0.01 11.98; 4.32 1.45 13.53; 0.01 0.01 15.03; 4.33 1.46 16.52; 2.88 2.90 6.00; 1.44 4.34 7.35; 2.88 2.90 8.91; 1.44 4.34 10.45; 2.88 2.90 11.98; 1.44 4.34 13.53; 2.87 2.90 15.03; 1.43 4.34 16.56; 5.76 2.90 6.00; 4.32 4.34 7.35; 5.76 2.90 8.91; 4.32 4.34 10.45; 5.76 2.90 11.98; 4.32 4.34 13.53; 0.01 2.90 15.05; 4.31 4.35 16.52"}, "run_times": ["structure search with the learned potential PET-MAD and D3 (102 atoms): 152 s on 16 vCPUs (AMD EPYC).", "r²SCAN+rVV10 relaxation of the stack in our DFT code (102 atoms): 369 s on 16 vCPUs (AMD EPYC).", "r²SCAN+rVV10 gating of the stack with frozen ions in our DFT code (102 atoms): 509 s on 16 vCPUs (AMD EPYC).", "r²SCAN+rVV10 gating of the stack with relaxed ions in our DFT code (102 atoms): 1,174 s on 32 vCPUs (AMD EPYC).", "r²SCAN+rVV10 dielectric response of the bulk crystal in our DFT code (20 atoms): 150 s on 16 vCPUs (AMD EPYC)."]}